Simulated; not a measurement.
{"formula": "Ba2BiAlTe5", "space_group": "Cmc2_1", "property": "electric field gradients and quadrupole couplings", "method": {"name": "r²SCAN+rVV10", "program": "dft", "known_error": "In our tests on 74 crystals, 83 quadrupole couplings of various elements lay typically 10% from the measured ones, and within 25% four times in five, though small ones can be far off."}, "notes": ["The gradients are for atoms at rest. Vzz is the tensor's principal value of largest size. A coupling is the size of eQVzz/h, for the isotope's tabulated quadrupole moment Q (Stone, IAEA, INDC(NDS)-0833, 2021, and for Bi arXiv:2503.19488). A site's number counts its element's sites in the structure's order. The gradients are calculated with harder PAW data than usual, which can change the gradients at elements other than Bi by about a tenth.", "Spin–orbit coupling is left out, which can move the gradients at and beside Bi and Te. In our tests it moved some heavy elements' by next to nothing, and Bi's in Bi₂Se₃ by over half.", "The remaining notes are on the crystal's structure and ground state.", "Without spin–orbit coupling, the gap in r²SCAN+rVV10 of a compound of Pb, Bi or Po can be far wider than the real one, as it is in PbTe and Bi₂Te₃.", "With spin–orbit coupling a gap in r²SCAN+rVV10 is usually too narrow, so it needn't be nearer the real one than the gap without."], "caution": "Some of these results are doubtful; see the notes after them.", "values": {"sites": {"Ba1": {"Vzz_1e21_V_per_m2": -4.95, "asymmetry": 0.71, "isotope": "137Ba", "quadrupole_coupling_size_MHz": 28.2, "highest_NQR_line_MHz": 15.3}, "Ba2": {"Vzz_1e21_V_per_m2": 5.06, "asymmetry": 0.86, "isotope": "137Ba", "quadrupole_coupling_size_MHz": 28.9, "highest_NQR_line_MHz": 16.1}, "Bi": {"Vzz_1e21_V_per_m2": -15.5, "asymmetry": 0.1, "Vzz_axis": "towards a neighbouring Te", "isotope": "209Bi", "quadrupole_coupling_size_MHz": 158, "highest_NQR_line_MHz": 26.4}, "Al": {"Vzz_1e21_V_per_m2": -1.18, "asymmetry": 0.38, "isotope": "27Al", "quadrupole_coupling_size_MHz": 4.17, "highest_NQR_line_MHz": 1.22}, "Te1": {"Vzz_1e21_V_per_m2": 26.7, "asymmetry": 0.43}, "Te2": {"Vzz_1e21_V_per_m2": -34.2, "asymmetry": 0.27}, "Te3": {"Vzz_1e21_V_per_m2": 7.31, "asymmetry": 0.1}, "Te4": {"Vzz_1e21_V_per_m2": 38.7, "asymmetry": 0.2}, "Te5": {"Vzz_1e21_V_per_m2": 25.4, "asymmetry": 0.18}}}, "structure": {"cell": {"a": 4.511, "b": 20.168, "c": 14.237}, "sites": [["Ba", "4a", 0, 0.116, 0], ["Ba", "4a", 0, 0.1259, 0.3605], ["Bi", "4a", 0, 0.2054, 0.6578], ["Al", "4a", 0, 0.4413, 0.264], ["Te", "4a", 0, 0.0365, 0.6617], ["Te", "4a", 0, 0.2899, 0.011], ["Te", "4a", 0, 0.3148, 0.3172], ["Te", "4a", 0, 0.352, 0.679], ["Te", "4a", 0, 0.5041, 0.4219]], "relaxed_in": "r²SCAN+rVV10", "starting_structure": "a calculated one from the Alexandria database"}, "ground_state": {"method": "r²SCAN+rVV10", "program": "dft", "energy_above_hull_meV_per_atom": 0, "magnetic_order": "none"}, "notes_on_the_results": {"notes": ["Among the atoms of Bi, Vzz lies along 2 different directions.", "By Löwdin's projections, Bi's p orbital along the axis of Vzz holds 0.86 electrons, and the two across it 0.82 each on average. These counts move charge from anions to cations, so they compare only between sites with like neighbours, and to about 0.03 electron. In our tests an imbalance of under 0.2 electron followed the gradient poorly.", "Where the asymmetry is near 1, Vzz's sign and axis say little."]}, "run_times": {"this_property": ["r²SCAN+rVV10 single point with electric field gradients (18 atoms, 81 k-points, 800 eV cutoff): 80 s on 16 vCPUs (AMD EPYC).", "r²SCAN+rVV10 single point (18 atoms, 81 k-points): 32 s on 16 vCPUs (AMD EPYC).", "Together these used 30 vCPU-minutes."]}}